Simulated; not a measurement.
{"formula": "In2SeS", "space_group": "P3m1", "property": "band gap", "method": {"name": "HSE06, without phonons or spin–orbit coupling, but for the values that name the coupling", "program": "dft", "known_error": "In our tests on 150 semiconductors to which it gave 1 to 4 eV, HSE06 missed the measured gap by 0.3 eV on average, and was up to about 1 eV too narrow in ionic ones."}, "values": {"band_gap_eV": 1.05, "gap_type": "indirect", "valence_top_at": "K", "conduction_bottom_at": "A", "least_direct_gap_eV": 2.02, "least_direct_gap_at": "A", "band_gap_with_spin_orbit_eV": 1.04}, "structure": {"cell": {"a": 4.01, "c": 9.244}, "sites": [["In", "1a", 0, 0, 0], ["In", "1b", "1/3", "2/3", 0.4262], ["Se", "1a", 0, 0, 0.5609], ["S", "1b", "1/3", "2/3", 0.1664]], "relaxed_in": "r²SCAN+rVV10", "starting_structure": "a calculated one from the Alexandria database"}, "ground_state": {"method": "r²SCAN+rVV10", "program": "dft", "energy_above_hull_meV_per_atom": 159, "band_gap_eV": 0.75, "magnetic_order": "none"}, "notes_on_the_results": {"notes": ["The gap with spin–orbit coupling is HSE06's, less the 0.01 eV that the coupling takes from the gap in r²SCAN on this structure."]}, "run_times": {"this_property": ["HSE06 single point with band energies (4 atoms, 144 k-points, bands at 3 k-points): 15 s on 16 vCPUs (AMD EPYC).", "r²SCAN single point, 2 runs (4 atoms): 5 s (72 k-points) and 9 s (324 k-points) on 4 vCPUs (AMD EPYC).", "r²SCAN single point with band energies, 2 runs (4 atoms, 243 k-points): 9 s (bands at 18 k-points) and 15 s (bands at 111 k-points) on 4 vCPUs (AMD EPYC).", "r²SCAN+SOC single point with band energies (4 atoms, 144 k-points, with a search for the band edges over many further k-points): 7 s on 16 vCPUs (AMD EPYC).", "Together these used 8.4 vCPU-minutes.", "Of these, the runs added for a study of the band edges with spin–orbit coupling (methods run: r²SCAN, r²SCAN+SOC) used 4.4 vCPU-minutes.", "A calculation may also rest on runs that weren't added for it."]}}